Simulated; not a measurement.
{"formula": "NpSe4Cl6", "space_group": "P-1", "property": "electric field gradients and quadrupole couplings", "method": {"name": "r²SCAN+rVV10", "program": "dft", "known_error": "In our tests on 74 crystals, none a known magnet or with a U, 83 quadrupole couplings lay typically 10% from the measured ones, but small ones can be far off, and in four salts with nearly degenerate d orbitals Fe's Mössbauer splittings were mostly 1.6 to 3 times too large."}, "notes": ["The gradients are for atoms at rest. Vzz is the tensor's principal value of largest size. A coupling is the size of eQVzz/h, for the isotope's tabulated quadrupole moment Q (Stone, IAEA, INDC(NDS)-0833, 2021). A site's number counts its element's sites in the structure's order.", "Spin–orbit coupling is left out, which can move the gradients at and beside Np. In our tests it moved some heavy elements' by next to nothing, and Bi's in Bi₂Se₃ by over half.", "The gradients are those of the magnetic state, whose order, uneven filling of the orbitals or slight distortion can give a site a gradient or an asymmetry that the structure's symmetry forbids. Where it makes a site's atoms differ, the largest is given. An NQR line leaves out the hyperfine field of that order, which would split it.", "The remaining notes are on the crystal's structure and ground state.", "A partly filled 5f shell has several states in r²SCAN, and a calculation can end in one that is up to 0.1 eV per atom above the lowest, with another gap and another ranking of the magnetic orders.", "The ground state's moments on neptunium are the spins alone, without the orbital moments that spin–orbit coupling brings. The real moments on neptunium, and their order, may be quite different, or they may vanish.", "r²SCAN puts the filled 5f levels of neptunium too high and the empty ones too low, so the real gap may be much wider than r²SCAN's, as it was by 1.5 to 2 eV in our tests of three dioxides.", "With spin–orbit coupling a gap in r²SCAN+rVV10 is usually too narrow, so it needn't be nearer the real one than the gap without.", "r²SCAN+rVV10 can choose the wrong magnetic order, or give one to a crystal that really has none."], "caution": "Some of these results are doubtful; see the notes after them.", "structure": {"cell": {"a": 7.297, "b": 7.206, "c": 8.131, "alpha": 96.93, "beta": 111.27, "gamma": 119.94}, "sites": [["Np", "1a", 0, 0, 0], ["Se", "2i", 0.1379, 0.762, 0.5026], ["Se", "2i", 0.2389, 0.5822, 0.6969], ["Cl", "2i", 0.2188, 0.1921, 0.8105], ["Cl", "2i", 0.2678, 0.3949, 0.2666], ["Cl", "2i", 0.3263, 0.9193, 0.1535]], "relaxed_in": "r²SCAN+rVV10", "starting_structure": "a guess, made by putting other elements into another crystal's structure, and relaxing or resizing it with learned potentials"}, "values": {"sites": {"Np": {"Vzz_1e21_V_per_m2": null}, "Se1": {"Vzz_1e21_V_per_m2": -30.9, "asymmetry": 0.76}, "Se2": {"Vzz_1e21_V_per_m2": -33.8, "asymmetry": 0.68}, "Cl1": {"Vzz_1e21_V_per_m2": 4.59, "asymmetry": 0.76, "Vzz_axis": "at 38° to its shortest bond (to Np)", "isotope": "35Cl", "quadrupole_coupling_size_MHz": 9.06, "highest_NQR_line_MHz": 4.95}, "Cl2": {"Vzz_1e21_V_per_m2": 3.93, "asymmetry": 0.6, "Vzz_axis": "towards a neighbouring Np", "isotope": "35Cl", "quadrupole_coupling_size_MHz": 7.76, "highest_NQR_line_MHz": 4.1}, "Cl3": {"Vzz_1e21_V_per_m2": 4.49, "asymmetry": 0.89, "Vzz_axis": "at 35° to its shortest bond (to Np)", "isotope": "35Cl", "quadrupole_coupling_size_MHz": 8.88, "highest_NQR_line_MHz": 4.99}}}, "ground_state": {"method": "r²SCAN+rVV10", "program": "dft", "energy_above_hull_meV_per_atom": 0, "magnetic_order": "ferromagnetic", "kind_of_order_is_decided_in_this_method": false}, "notes_on_the_results": {"notes": ["In 10²¹ V/m², Vzz comes out as −13.2 (asymmetry 0.33) at Np. That isn't given as a value, since the f shell may be partly filled, and this calculation can't be relied on for which of its orbitals are filled.", "By Löwdin's projections, Cl1's p orbital along the axis of Vzz holds 1.74 electrons, and the two across it 1.83 each on average; Cl2's p orbital along the axis of Vzz holds 1.72 electrons, and the two across it 1.83 each on average; Cl3's p orbital along the axis of Vzz holds 1.74 electrons, and the two across it 1.83 each on average. These counts move charge from anions to cations, so they compare only between sites with like neighbours, and to about 0.03 electron. In our tests an imbalance of under 0.2 electron followed the gradient poorly.", "Where the asymmetry is near 1, Vzz's sign and axis say little.", "The remaining notes are on the crystal's structure and ground state.", "The crystal's relaxation moved far from the starting structure.", "The magnetic order is undecided, since the lowest states are too close to rank with confidence. The spins lie 7.2 Å or more apart and hardly couple, so they would be paramagnetic at all but the lowest temperatures.", "The gap depends on the order: in r²SCAN+rVV10 and on the same k-points, another state, with opposed spins and no net moment, has a gap that is 0.05 eV wider."]}, "run_times": {"this_property": ["r²SCAN+rVV10 single point with electric field gradients (11 atoms, 150 k-points, spin-polarised): 6.9 min on 16 vCPUs (Intel Xeon).", "r²SCAN+rVV10 single point (11 atoms, 150 k-points, spin-polarised): 8.8 min on 16 vCPUs (Intel Xeon).", "Together these used 4.2 vCPU-hours."]}}